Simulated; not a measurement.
{"formula": "MnAlSi", "space_group": "Pnma", "property": "spin–orbit splittings at the band edges", "method": {"name": "r²SCAN with spin–orbit coupling", "program": "dft", "known_error": "In our tests on 11 semiconductors with no atom heavier than tellurium, r²SCAN's split-off energies were typically 5% under the measured ones (in Carrier and Wei, arXiv:cond-mat/0403409), while its gaps are usually too narrow, and its spin splittings have had only one test against measurement (Sakano et al., arXiv:1205.3005)."}, "notes": ["The bands, and so the gap, were made self-consistent with spin–orbit coupling, with no atom moved.", "The crystal has an inversion, which with time reversal keeps every level twofold, so no band's spins are split.", "Coordinates of k are in the reciprocal axes of the conventional cell.", "The remaining notes are on the crystal's structure and ground state.", "In an intermetallic compound, boride, carbide or silicide of a transition metal, the gap in r²SCAN can be too wide as well as too narrow."], "values": {"r²SCAN_gap_without_the_coupling_eV": 0.82, "r²SCAN_gap_with_the_coupling_eV": 0.82, "valence_top_at": "Γ", "conduction_bottom_at": "near k = (0, 0.22, 0)", "valence_spin_splitting_meV": 0, "valence_spin_splitting_coefficient_α_eV_Å": 0, "conduction_spin_splitting_meV": 0, "conduction_spin_splitting_coefficient_α_eV_Å": 0}, "structure": {"cell": {"a": 6.014, "b": 3.022, "c": 7.819}, "sites": [["Mn", "4c", 0.1238, 0.25, 0.2446], ["Al", "4c", 0.1275, 0.25, 0.5877], ["Si", "4c", 0.1246, 0.25, 0.9047]], "relaxed_in": "r²SCAN", "starting_structure": "a calculated one from the Open Quantum Materials Database"}, "ground_state": {"method": "r²SCAN", "program": "dft", "energy_above_hull_meV_per_atom": 62, "magnetic_order": "none"}, "notes_on_the_results": {"notes": ["Without the coupling, neither edge is a threefold level that lies clear of the other bands, so no split-off energy is given.", "The remaining notes are on the crystal's structure and ground state.", "The crystal lies 62 meV per atom above another structure of this formula, one from our own calculations in space group P4/nmm."]}, "run_times": {"this_property": ["r²SCAN+SOC single point with band energies (12 atoms, 120 k-points, with a search for the band edges over many further k-points): 7 s on 16 vCPUs (AMD EPYC)."]}}